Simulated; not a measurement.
{"formula": "YMgCo", "space_group": "P-62m", "property": "relaxed structure and formation energy", "method": {"name": "r²SCAN", "program": "dft", "known_error": "On magnetic metals in our tests, it missed measured formation enthalpies by 0.08 eV per atom and volumes by 2% on average. Its competing phases and elements may have used any of our builds. Put on one zero, their energies agreed within 0.13 meV per atom in nine of ten, but about one magnetic run in fifty ended in another state."}, "notes": ["A learned potential took the relaxation's first steps, and DFT finished it. No distortion of lower symmetry was looked for, except any that an order of spins or orbitals brings, so the crystal may be unstable against one.", "The hull is built from a list of measured and predicted phases of these elements, in the same method. Most of those were relaxed by a learned potential and then loosely by DFT, which in a few left the potential's cell as it was.", "In our tests the cohesive energies of 22 transition metals missed by 0.4 eV per atom on average, and a compound carries its elements' errors in proportion.", "The states at the Fermi level are averaged over about 0.1 eV.", "A label such as Co1 counts that element's sites, in the structure's order.", "The formation energy is relative to hcp Y (ferromagnetic in r²SCAN, unlike the real metal; the moments lower that metal by about 40 meV per Y atom), hcp Mg and ferromagnetic fcc Co (lower in r²SCAN than its usual form).", "r²SCAN puts the magnetic metals Cr, Fe and Co too low in energy beside many of their compounds, so one that has been made can seem unstable, most of all where that element is among its competing phases. In our tests, the formation energies of CoSb, Co₂P, Zr₂Co, HfCo₂, FeGe, FeSi and Cr₃Si lay about 0.1 to 0.2 eV per atom above measured ones, but those of Pt's alloys with Cr or Fe (CrPt₃, FePt, FePt₃ and Fe₃Pt) lay about as far below.", "r²SCAN can give a metal moments that are too large, or that the real one lacks, and can choose the wrong order."], "caution": "Some of these results are doubtful; see the notes after them.", "values": {"formation_energy_eV_per_atom": 0.006, "energy_above_hull_meV_per_atom": 129, "cohesive_energy_eV_per_atom": 3.51, "band_gap_eV": 0.0, "states_at_fermi_level_per_eV_per_atom": 0.66, "unenhanced_sommerfeld_coefficient_mJ_per_K2_per_mol_of_atoms": 1.55, "density_g_per_cm3": 4.63, "volume_Å3_per_atom": 20.59, "magnetic_order": "antiferromagnetic", "kind_of_order_is_decided_in_this_method": true, "net_moment_μB_per_formula_unit": 0.0, "dimensions_of_bonding": 3, "is_polar": false, "nearest_neighbours_Å": {"Mg–Co": 2.65, "Y–Co": 2.97}, "neighbours": {"Y": "5 Co (4 at 2.97 and 1 at 3.05 Å) and 6 Mg (2 at 3.22 and 4 at 3.29 Å)", "Mg": "4 Co (2 at 2.65 and 2 at 2.87 Å), 2 Mg at 3.12 Å and 6 Y (2 at 3.22 and 4 at 3.29 Å)", "Co1": "6 Mg at 2.65 Å and 3 Y at 3.05 Å", "Co2": "3 Mg at 2.87 Å and 6 Y at 2.97 Å"}, "shortest_distances_of_other_pairs_Å": {"Y–Y": 3.88, "Co–Co": 3.89}, "lowest_mixture_of_other_formulas": [{"formula": "Y3Co8", "space_group": "Im-3m", "share_of_atoms": 0.458, "formation_energy_eV_per_atom": -0.14, "structure_is_by_analogy": true}, {"formula": "YMg2", "space_group": "P6_3/mmc", "share_of_atoms": 0.375, "formation_energy_eV_per_atom": -0.108, "structure_is_from": "the Materials Project"}, {"formula": "YMg", "space_group": "Pm-3m", "share_of_atoms": 0.167, "formation_energy_eV_per_atom": -0.112, "structure_is_from": "the Materials Project"}], "energy_above_that_mixture_meV_per_atom": 129}, "structure": {"cell": {"a": 7.42, "c": 3.888}, "sites": [["Y", "3f", 0.4116, 0, 0], ["Mg", "3g", 0.7576, 0, 0.5], ["Co", "1a", 0, 0, 0], ["Co", "2d", "1/3", "2/3", 0.5]], "relaxed_in": "r²SCAN", "before_relaxation": {"source": "a calculated one from the Alexandria database", "space_group": "P-62m", "cell": {"a": 7.228, "c": 3.93}, "sites": [["Y", "3f", 0.4112, 0, 0], ["Mg", "3g", 0.7565, 0, 0.5], ["Co", "1a", 0, 0, 0], ["Co", "2d", "1/3", "2/3", 0.5]]}}, "notes_on_the_results": {"notes": ["Another structure of this formula, one from Alexandria in space group Cmcm, lies 115 meV per atom below the crystal. That structure has a formation energy of −0.109 eV per atom and 22.0 Å³ per atom, and is listed with 6 atoms in its primitive cell. On its own mesh of k-points, that structure's gap is zero in r²SCAN.", "In its magnetic order, a distortion strains the crystal by up to 1.0% and shifts atoms by up to 0.10 Å, which is averaged out in the structure that is given."]}, "run_times": {"relaxation_and_ground_state": ["The learned potential PET-OMat, first guess at the structure, which DFT may not use (9 atoms): 8 s on 4 vCPUs (Intel Xeon).", "r²SCAN single point, 10 runs (9 atoms): from 15 s (270 k-points, light settings) to 83 s (637 k-points, spin-polarised) on 4 vCPUs (Intel Xeon), summing to 7.6 min.", "r²SCAN single point, 10 runs (18 atoms, spin-polarised): from 13 s (135 k-points, light settings) to 77 s (312 k-points) on 16 vCPUs, summing to 6.1 min.", "r²SCAN relaxation (9 atoms, 270 k-points, spin-polarised, 6 steps): 64 s on 16 vCPUs (AMD EPYC).", "r²SCAN relaxation, 3 runs (spin-polarised): from 20 s (9 atoms, 250 k-points, 4 steps) to 85 s (18 atoms, 112 k-points, 8 steps) on 16 vCPUs (Intel Xeon), summing to 2.2 min.", "r²SCAN single point with band energies (18 atoms, 312 k-points, bands at 130 k-points, spin-polarised): 2.7 min on 16 vCPUs (Intel Xeon).", "Together these used 3.7 vCPU-hours."]}}